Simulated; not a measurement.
{"material": "amorphous SiO₂/largely crystalline HfO₂ with an oxide layer of 75% Al and 25% B", "family": "dipole layers between amorphous silica and largely crystalline hafnia", "design": {"dopant": "Al", "codopant": "B", "share": 25}, "added_cations_1e14_per_cm2": {"Al": 5.44, "B": 1.81}, "method": "Learned potentials made this structure. NEP89 quenched the two films, and PET-MAD relaxed them, and then, with every mass set to 25 u, melted the middle of the stack at 5000 K, held it at 3200 K for 4.5 ps, cooled it to 1400 K in 9 ps and then to 100 K, and relaxed it. r²SCAN at 500 eV (PAW, Γ point, dipole correction) then relaxed it for up to 12 steps, towards 0.12 eV/Å. Atoms tagged 0 stayed where the potentials put them, and those tagged 2 moved as one body. The undoped stacks' and crystalline oxides' values were calculated beforehand in the DFT code, with the same PAW files. A threshold shift is the vacuum step of a blank, which is the same stack with a layer of HfO₂, less this stack's.", "check_against_measurements": "This method missed its check: for six elements, differences between mean shifts were 0.32 V off, where 0.25 was allowed and predicting no change gives 0.44. That supports a large change's direction, and not its size. The other quantities are unchecked. Measured with Al alone, in other stacks: +40 mV for each 10¹⁴/cm² (Suarez-Segovia et al., IEEE Electron Device Letters), and +0.12 V for 0.56 nm of its oxide (Zheng et al., IEEE Transactions on Electron Devices, 2022). No measured shift was compared for B.", "limits": "There is no silicon channel, gate metal or fixed charge, and the layer was put at the interface by hand. The potentials have no explicit long-range electrostatics. PET-MAD's energies favour large dipoles more than r²SCAN's do, so it probably exaggerates differences between layers. The slab's free faces can set its gap. The melt's height is fixed by an assumed volume for each oxide, which the added thickness mostly repeats.", "note": "This is one small glass. Its step scatters from glass to glass by 0.6 to 1.2 V, depending on the layer, so only the mean of many is a prediction. A state's shares are as the DFT code divides it among the atoms, and another division would give other shares.", "zero_of_the_shifts": "The blank only adds HfO₂ to HfO₂, which should shift nothing, yet its vacuum step lies 0.26 ± 0.05 V from that of the stack with no layer, for an unknown cause. So the zero of these shifts is unsure by about that much, and those from the blank were mostly more negative than the measured ones.", "threshold_shift_of_all_cells_V": {"mean": 0.13, "standard_error": 0.077, "cells": 128, "mean_from_the_stack_with_no_layer": 0.394}, "r2SCAN": {"vacuum_step_hafnia_less_silica_eV": -2.463, "slab_gap_eV": 3.516, "highest_filled_state_shares": {"O": 0.95, "Si": 0.01, "Hf": 0.01, "Al": 0.03, "B": 0.01}, "lowest_empty_state_shares": {"O": 0.4, "Si": 0.0, "Hf": 0.6, "Al": 0.0, "B": 0.0}, "threshold_shift_V": 1.08, "largest_force_left_eV_per_angstrom": 0.853, "dopants": {"Al": {"effective_coordination_number": 4.2, "oxygen_bond_angstrom": 1.804, "share_of_its_oxygens_on_Si": 0.09, "share_of_its_oxygens_on_Hf": 0.73}, "B": {"effective_coordination_number": 2.97, "oxygen_bond_angstrom": 1.383, "share_of_its_oxygens_on_Si": 0.67, "share_of_its_oxygens_on_Hf": 0.0}}, "Si_O_Si_bridges": 44, "oxygens_on_one_Si": 8, "O_O_bonds": 0}, "structure_from_the_learned_potentials": {"cell_angstrom": [10.5, 10.5, 29.0], "elements": "O O O O O O O O Si O Si O O O Si O Si O O Si O Si O O Si Si Si O O O Si O O O Si O Si O O O Si O O O O O O O O Si Si Si Si O Si O O O O Si O O Si O Si O Si O O O Si Si Hf O O Hf Hf O O O O Hf O O O O O Hf O Hf O O O O Hf O O Hf O Hf O Hf O O O O O O Hf O O O O Hf Hf Hf O Hf O O Hf O O O Hf O Hf O O O Hf Hf O O Hf O Hf O O O Hf O Hf O Al Al Al B Al O O O O O O O Al O O O Al B O O", "tags": "00101010110110110010100000011110010101010110100010100010111100111010101121212222121221211112112121121212221122221211212211212212212211211112121111111111111111111111", "positions_angstrom": [[5.346, 7.885, 5.739], [6.791, 5.822, 6.139], [8.447, 9.333, 10.04], [0.037, 2.566, 6.955], [6.331, 6.154, 12.307], [3.437, 4.273, 8.373], [0.37, 2.233, 11.369], [1.665, 0.792, 5.986], [3.65, 9.161, 12.879], [7.457, 1.342, 10.674], [1.586, 2.216, 6.749], [7.362, 5.077, 10.217], [1.592, 10.273, 10.31], [2.336, 8.826, 7.485], [8.268, 0.412, 9.611], [1.846, 3.807, 10.058], [7.77, 0.373, 6.587], [4.191, 5.452, 6.115], [7.517, 3.532, 12.325], [1.474, 7.513, 7.961], [5.356, 2.287, 12.105], [8.383, 5.905, 6.409], [7.542, 0.557, 8.183], [5.347, 9.317, 7.935], [9.937, 8.491, 6.198], [5.214, 8.133, 9.05], [2.143, 9.734, 6.124], [0.494, 3.092, 14.228], [5.12, 8.49, 12.652], [2.52, 8.455, 11.944], [0.275, 0.659, 10.799], [5.153, 6.782, 8.134], [8.458, 3.424, 8.274], [2.83, 2.663, 12.827], [2.932, 2.97, 9.188], [3.722, 0.229, 12.399], [5.375, 6.476, 6.537], [7.776, 8.416, 12.329], [8.534, 5.994, 8.034], [3.872, 8.694, 9.799], [9.028, 3.075, 6.776], [7.328, 1.034, 13.265], [9.861, 4.488, 9.97], [8.937, 9.77, 6.288], [2.897, 3.824, 15.286], [9.098, 7.178, 5.662], [3.725, 9.862, 5.683], [1.899, 6.135, 7.182], [9.822, 0.892, 9.497], [8.52, 4.809, 9.144], [6.34, 7.755, 11.91], [2.922, 4.879, 6.943], [5.168, 9.394, 6.306], [10.449, 7.977, 7.653], [9.099, 8.804, 11.457], [0.84, 8.941, 5.42], [6.217, 7.876, 10.277], [10.014, 10.127, 11.859], [10.094, 7.466, 11.495], [2.08, 2.738, 14.271], [6.382, 10.398, 5.873], [2.355, 1.893, 8.135], [2.361, 8.787, 10.374], [3.674, 2.06, 10.304], [6.941, 2.003, 12.08], [8.192, 1.866, 6.079], [3.862, 1.775, 11.913], [2.261, 3.598, 6.151], [1.617, 7.565, 9.569], [8.988, 4.465, 5.924], [0.52, 3.861, 10.924], [7.472, 5.08, 11.852], [4.018, 2.462, 23.155], [2.39, 9.664, 18.058], [2.729, 4.215, 23.525], [4.937, 3.274, 16.569], [1.353, 4.214, 22.055], [0.23, 9.464, 21.759], [8.01, 5.957, 21.565], [8.005, 9.459, 21.564], [0.21, 0.088, 17.173], [4.015, 9.462, 23.156], [8.047, 4.794, 15.455], [5.484, 5.963, 21.758], [5.169, 7.712, 23.576], [6.709, 4.204, 19.981], [2.757, 9.462, 21.573], [3.031, 2.543, 19.504], [4.148, 7.136, 19.32], [9.357, 3.383, 15.427], [4.098, 0.758, 19.797], [7.975, 7.711, 23.517], [6.749, 0.772, 19.901], [6.356, 2.368, 17.979], [1.352, 7.715, 22.057], [9.299, 4.138, 19.671], [2.724, 0.712, 23.527], [3.598, 9.19, 19.538], [1.699, 8.0, 19.897], [4.02, 5.962, 23.153], [9.381, 8.324, 19.377], [6.604, 4.214, 22.05], [9.206, 0.603, 19.215], [10.415, 7.715, 23.58], [5.171, 4.213, 23.578], [2.727, 7.715, 23.529], [8.496, 1.487, 15.606], [1.606, 4.114, 19.969], [9.263, 9.462, 23.148], [2.76, 5.966, 21.572], [0.233, 2.464, 21.759], [5.479, 9.464, 21.76], [1.612, 2.441, 17.975], [9.265, 2.463, 23.149], [7.618, 9.45, 19.252], [2.113, 0.821, 16.882], [5.166, 0.713, 23.58], [0.309, 4.049, 18.276], [7.973, 0.715, 23.513], [10.414, 0.713, 23.577], [8.902, 6.285, 19.62], [4.099, 8.062, 16.367], [7.976, 4.216, 23.526], [4.138, 4.255, 19.315], [6.596, 0.714, 22.048], [8.007, 2.471, 21.565], [0.386, 9.77, 19.105], [0.236, 5.965, 21.764], [10.418, 4.212, 23.579], [1.427, 0.682, 20.01], [1.35, 0.714, 22.055], [9.265, 5.961, 23.151], [9.285, 2.698, 17.569], [5.828, 10.393, 15.648], [6.599, 7.714, 22.047], [6.848, 7.512, 19.899], [2.375, 6.041, 19.375], [5.59, 5.128, 17.056], [2.379, 6.799, 15.251], [2.758, 2.46, 21.573], [5.687, 5.699, 19.039], [5.481, 2.464, 21.76], [7.951, 2.608, 19.368], [7.872, 9.992, 17.42], [5.674, 8.89, 16.473], [9.048, 0.789, 17.183], [5.425, 0.89, 18.547], [10.049, 6.135, 11.925], [7.157, 5.943, 16.423], [5.899, 2.602, 15.152], [0.592, 5.192, 11.931], [6.789, 7.584, 16.268], [2.239, 1.296, 15.023], [3.176, 8.904, 14.388], [7.727, 5.836, 18.138], [3.964, 1.699, 17.532], [1.974, 5.271, 15.93], [5.418, 9.56, 18.346], [8.856, 5.688, 12.416], [0.263, 6.047, 18.85], [6.836, 1.074, 14.925], [3.23, 7.876, 15.353], [0.281, 4.614, 16.308], [2.38, 5.208, 17.622]]}, "structure_after_r2SCAN": {"cell_angstrom": [10.5, 10.5, 29.0], "elements": "O O O O O O O O Si O Si O O O Si O Si O O Si O Si O O Si Si Si O O O Si O O O Si O Si O O O Si O O O O O O O O Si Si Si Si O Si O O O O Si O O Si O Si O Si O O O Si Si Hf O O Hf Hf O O O O Hf O O O O O Hf O Hf O O O O Hf O O Hf O Hf O Hf O O O O O O Hf O O O O Hf Hf Hf O Hf O O Hf O O O Hf O Hf O O O Hf Hf O O Hf O Hf O O O Hf O Hf O Al Al Al B Al O O O O O O O Al O O O Al B O O", "tags": "00101010110110110010100000011110010101010110100010100010111100111010101121212222121221211112112121121212221122221211212211212212212211211112121111111111111111111111", "positions_angstrom": [[5.346, 7.885, 5.739], [6.791, 5.822, 6.139], [8.526, 9.27, 9.969], [0.037, 2.566, 6.955], [6.309, 6.207, 12.287], [3.437, 4.273, 8.373], [0.363, 2.174, 11.405], [1.665, 0.792, 5.986], [3.69, 9.277, 12.812], [7.688, 1.263, 10.732], [1.586, 2.216, 6.749], [7.346, 5.127, 10.181], [1.626, 10.221, 10.312], [2.336, 8.826, 7.485], [8.364, 0.359, 9.563], [1.83, 3.727, 10.088], [7.77, 0.373, 6.587], [4.191, 5.452, 6.115], [7.349, 3.545, 12.237], [1.474, 7.513, 7.961], [5.584, 1.692, 12.196], [8.383, 5.905, 6.409], [7.542, 0.557, 8.183], [5.347, 9.317, 7.935], [9.937, 8.491, 6.198], [5.214, 8.133, 9.05], [2.143, 9.734, 6.124], [1.265, 3.362, 14.235], [5.174, 8.629, 12.582], [2.562, 8.415, 12.002], [0.315, 0.607, 10.792], [5.153, 6.782, 8.134], [8.458, 3.424, 8.274], [3.295, 2.92, 12.632], [2.932, 2.97, 9.188], [3.502, 0.28, 12.207], [5.375, 6.476, 6.537], [7.804, 8.434, 12.291], [8.534, 5.994, 8.034], [3.882, 8.657, 9.828], [9.028, 3.075, 6.776], [7.852, 1.19, 13.401], [9.836, 4.438, 10.002], [8.937, 9.77, 6.288], [3.723, 4.205, 15.03], [9.098, 7.178, 5.662], [3.725, 9.862, 5.683], [1.899, 6.135, 7.182], [9.919, 0.83, 9.442], [8.52, 4.809, 9.144], [6.358, 7.802, 11.866], [2.922, 4.879, 6.943], [5.168, 9.394, 6.306], [10.449, 7.977, 7.653], [9.139, 8.754, 11.406], [0.84, 8.941, 5.42], [6.259, 7.909, 10.243], [10.048, 10.064, 11.832], [10.091, 7.392, 11.47], [2.862, 3.079, 14.178], [6.382, 10.398, 5.873], [2.355, 1.893, 8.135], [2.375, 8.738, 10.411], [3.904, 2.163, 10.206], [7.176, 1.91, 12.135], [8.192, 1.866, 6.079], [4.045, 1.752, 11.778], [2.261, 3.598, 6.151], [1.628, 7.538, 9.577], [8.988, 4.465, 5.924], [0.5, 3.801, 10.945], [7.414, 5.095, 11.811], [5.286, 2.725, 23.071], [3.554, 9.916, 17.938], [3.997, 4.478, 23.441], [5.942, 3.783, 16.653], [2.621, 4.477, 21.971], [1.499, 9.728, 21.675], [9.278, 6.22, 21.481], [9.273, 9.722, 21.48], [1.357, 0.361, 17.055], [5.283, 9.725, 23.072], [9.058, 5.189, 15.364], [6.752, 6.226, 21.673], [6.437, 7.975, 23.492], [7.937, 4.512, 19.902], [4.025, 9.726, 21.489], [4.256, 2.757, 19.381], [5.324, 7.401, 19.19], [10.296, 3.732, 15.488], [5.372, 1.018, 19.521], [9.243, 7.974, 23.433], [7.977, 1.043, 19.756], [7.442, 2.745, 17.91], [2.62, 7.978, 21.973], [10.476, 4.403, 19.586], [3.992, 0.976, 23.443], [4.76, 9.501, 19.449], [2.924, 8.244, 19.829], [5.289, 6.225, 23.069], [10.608, 8.558, 19.301], [7.872, 4.477, 21.966], [10.456, 0.79, 19.176], [11.684, 7.978, 23.496], [6.439, 4.476, 23.494], [3.995, 7.978, 23.444], [9.433, 1.816, 15.597], [2.837, 4.354, 19.897], [10.532, 9.725, 23.064], [4.029, 6.229, 21.488], [1.501, 2.728, 21.675], [6.748, 9.728, 21.676], [2.704, 2.615, 17.953], [10.533, 2.727, 23.065], [8.836, 9.712, 19.203], [3.242, 1.067, 16.747], [6.435, 0.977, 23.496], [1.485, 4.239, 18.257], [9.242, 0.978, 23.429], [11.682, 0.976, 23.493], [10.146, 6.535, 19.518], [5.116, 8.667, 16.04], [9.244, 4.479, 23.442], [5.354, 4.521, 19.191], [7.865, 0.977, 21.964], [9.275, 2.734, 21.481], [1.57, 10.03, 19.014], [1.504, 6.228, 21.68], [11.686, 4.475, 23.495], [2.729, 0.878, 19.935], [2.618, 0.977, 21.971], [10.533, 6.224, 23.067], [10.391, 2.908, 17.546], [6.85, 10.999, 16.249], [7.867, 7.977, 21.963], [8.058, 7.776, 19.857], [3.588, 6.264, 19.263], [6.724, 5.598, 17.044], [3.337, 7.135, 15.418], [4.027, 2.723, 21.489], [6.9, 6.048, 19.031], [6.749, 2.728, 21.676], [9.041, 2.875, 19.276], [9.08, 10.227, 17.369], [6.716, 9.214, 16.486], [10.203, 1.039, 17.078], [6.627, 1.063, 18.03], [10.019, 6.071, 11.914], [8.26, 6.37, 16.349], [6.824, 3.036, 15.21], [0.559, 5.123, 11.963], [7.837, 7.989, 16.106], [3.169, 1.668, 14.929], [3.48, 9.275, 14.417], [8.925, 6.23, 18.028], [5.01, 2.101, 17.379], [2.945, 5.545, 15.893], [6.595, 9.669, 18.338], [8.817, 5.64, 12.391], [1.508, 6.278, 18.772], [7.737, 1.517, 15.078], [4.02, 8.309, 15.314], [1.283, 4.911, 16.35], [3.581, 5.314, 17.511]]}, "run_times": ["melt and quench of 2 cells with the learned potential PET-MAD, 64 runs (164 atoms): 2,180 to 7,327 s each on 4 vCPUs (AMD EPYC, Intel Xeon).", "r²SCAN relaxation, 128 runs (164 atoms): 112 to 1,046 s each on 16 vCPUs (AMD EPYC, Intel Xeon).", "HSE06 single point, 4 runs (164 atoms): 366 to 703 s each on 16 vCPUs (AMD EPYC)."]}